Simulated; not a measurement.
{"formula": "Ni2CuZn3", "space_group": "P4/mmm", "property": "surface energy and work function", "of": {"face": "(0 0 1)", "terminations": ["Cu, with Zn at 1.73 Å beneath it as cut", "Zn, with Ni at 1.59 Å, Zn at 3.19 Å and Ni at 4.79 Å beneath it as cut"]}, "method": {"name": "r²SCAN on a slab", "program": "dft", "known_error": "In our r²SCAN tests, work functions were 0.2 eV too low on average and up to 0.7 (37 faces of 16 crystals), and five elements' mean surface energies within 21% of measurement; compounds' are untested."}, "notes": ["The surface stress is rough: in our test on one face of a metal, it went from 0.8 to 1.9 N/m with the mesh and the thickness.", "The cut breaks 55.3 Cu–Zn (2.57 Å) bonds per nm², for the two new faces together.", "The slab's two sides differ, so its energy and stress are their means, and any pair of numbers is in the order of the terminations.", "The slab is bare and stoichiometric. A learned potential (PET-OMat) chose its cut and starting positions, from which r²SCAN relaxed it, with its middle held. A reconstruction may have been missed, and no other thickness was tried."], "structure": {"cell": {"a": 2.689, "c": 9.846}, "sites": [["Ni", "2g", 0, 0, 0.3377], ["Cu", "1a", 0, 0, 0], ["Zn", "1d", 0.5, 0.5, 0.5], ["Zn", "2h", 0.5, 0.5, 0.1757]], "relaxed_in": "r²SCAN", "starting_structure": "a calculated one from the Alexandria database", "slab": {"atoms": 12, "thickness_A": 19.7, "surface_cell": {"a": 2.69, "b": 2.69, "gamma": 90.0}}}, "values": {"mean_surface_energy_J_per_m2": 1.44, "work_function_eV": [4.47, 3.89], "mean_tensile_surface_stress_averaged_over_directions_N_per_m": 1.9, "outer_atoms_move_out_from_slab_middle_A": [{"Cu": -0.05}, {"Zn": -0.02}]}, "ground_state": {"method": "r²SCAN", "program": "dft", "energy_above_hull_meV_per_atom": 3, "magnetic_order": "none"}, "run_times": {"this_property": ["The learned potential PET-OMat, first guess at the structure, which DFT may not use (6 atoms): 7 s on 4 vCPUs (AMD EPYC).", "The learned potential PET-OMat, screening and relaxations of candidate slabs, 3 runs (at most 112 atoms): from 35 s (1 face) to 3.0 min (14 faces) on 16 vCPUs, summing to 5.3 min.", "r²SCAN relaxation in a fixed cell, 5 runs (cell with vacuum): from 29 s (12 atoms, 196 k-points, 4 steps) to 2.5 min (60 atoms, 28 k-points, 5 steps) on 16 vCPUs (Intel Xeon), summing to 7.2 min.", "r²SCAN single point, 4 runs: from 28 s (6 atoms, 3,087 k-points) to 1.8 min (6 atoms, 3,150 k-points) on 4 vCPUs (Intel Xeon), summing to 5.0 min.", "r²SCAN single point, 5 runs: from 30 s (12 atoms, 1,575 k-points) to 1.8 min (60 atoms, 63 k-points, cell with vacuum) on 16 vCPUs (Intel Xeon), summing to 6.2 min.", "Together these used 5.3 vCPU-hours.", "These runs were for 5 cuts of its faces together."]}}